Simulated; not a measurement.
{"material": "amorphous SiO₂/largely crystalline HfO₂ with an oxide layer of 75% Yb and 25% Mg", "family": "dipole layers between amorphous silica and largely crystalline hafnia", "design": {"dopant": "Mg", "codopant": "Yb", "share": 75}, "added_cations_1e14_per_cm2": {"Mg": 1.81, "Yb": 5.44}, "method": "Learned potentials made this structure. NEP89 quenched the two films, and PET-MAD relaxed them, and then, with every mass set to 25 u, melted the middle of the stack at 5000 K, held it at 3200 K for 4.5 ps, cooled it to 1400 K in 9 ps and then to 100 K, and relaxed it. r²SCAN in VASP at 420 eV (PAW, Γ point, dipole correction) then relaxed it for up to 12 steps, towards 0.12 eV/Å. Atoms tagged 0 stayed where the potentials put them, and those tagged 2 moved as one body. A threshold shift is the vacuum step of a blank, which is the same stack with a layer of HfO₂, less this stack's. The learned potential is poor for open 4f shells, so it melted Lu in place of Yb, and only the DFT relaxation tells the two apart. There Yb is trivalent, with its 4f electrons held in the core, so their levels are left out of the gap. Our DFT code has no PAW file of Eu, Gd or Yb with 4f in the core, so VASP calculated these cells. The undoped ones are our DFT code's.", "check_against_measurements": "This method missed its check: for six elements, differences between mean shifts were 0.32 V off, where 0.25 was allowed and predicting no change gives 0.44. That supports a large change's direction, and not its size. The other quantities are unchecked. No measured shift was compared for Yb.", "limits": "There is no silicon channel, gate metal or fixed charge, and the layer was put at the interface by hand. The potentials have no explicit long-range electrostatics. PET-MAD's energies favour large dipoles more than r²SCAN's do, so it probably exaggerates differences between layers. The slab's free faces can set its gap. The melt's height is fixed by an assumed volume for each oxide, which the added thickness mostly repeats.", "note": "This is one small glass. Its step scatters from glass to glass by 0.6 to 1.2 V, depending on the layer, so only the mean of many is a prediction. A state's shares are of its weight inside VASP's PAW spheres, and another division would give other shares.", "zero_of_the_shifts": "The blank only adds HfO₂ to HfO₂, which should shift nothing, yet its vacuum step lies 0.26 ± 0.05 V from that of the stack with no layer, for an unknown cause. So the zero of these shifts is unsure by about that much, and those from the blank were mostly more negative than the measured ones.", "threshold_shift_of_all_cells_V": {"mean": -0.277, "standard_error": 0.067, "cells": 126, "mean_from_the_stack_with_no_layer": -0.003}, "r2SCAN": {"vacuum_step_hafnia_less_silica_eV": -1.885, "slab_gap_eV": 4.093, "highest_filled_state_shares": {"Si": 0.0, "O": 0.91, "Hf": 0.03, "Yb": 0.06, "Mg": 0.0}, "lowest_empty_state_shares": {"Si": 0.0, "O": 0.15, "Hf": 0.85, "Yb": 0.0, "Mg": 0.0}, "threshold_shift_V": -0.047, "largest_force_left_eV_per_angstrom": 0.6, "dopants": {"Mg": {"effective_coordination_number": 5.27, "oxygen_bond_angstrom": 2.085, "share_of_its_oxygens_on_Si": 0.09, "share_of_its_oxygens_on_Hf": 0.91}, "Yb": {"effective_coordination_number": 4.93, "oxygen_bond_angstrom": 2.207, "share_of_its_oxygens_on_Si": 0.48, "share_of_its_oxygens_on_Hf": 0.48}}, "Si_O_Si_bridges": 41, "oxygens_on_one_Si": 14, "O_O_bonds": 0}, "structure_from_the_learned_potentials": {"cell_angstrom": [10.5, 10.5, 29.0], "elements": "Si O O O O Si Si O O O Si O Si O O Si Si O Si Si O O O O O O O Si O O Si O O O O O O O Si O Si Si O O Si O Si O O O O Si O O O O Si O O O Si O O Si O O Si O O Si Si Si O Hf Hf O O O O O O O O Hf O Hf O O O O O Hf O Hf O Hf O O O O O Hf Hf O O Hf Hf O O O O O Hf Hf O O O O Hf Hf O O O O Hf Hf O O O O Hf Hf O O Hf Hf O Hf Hf O O O Hf O Yb O O Mg O O O O Mg Yb O O Yb Yb Yb O O Yb O", "tags": "0000010110110111001010101011001011000011011001010110110111100001101001002212221211111122212121211221211122121112221111221221121112222221122122111111111111111111111", "positions_angstrom": [[2.89, 8.423, 6.011], [7.888, 6.806, 6.359], [8.286, 2.009, 7.337], [9.665, 8.575, 5.863], [4.387, 8.602, 5.435], [6.149, 9.477, 11.918], [6.776, 9.222, 8.892], [3.495, 4.387, 10.718], [0.746, 4.884, 12.861], [8.072, 8.752, 8.028], [0.451, 0.716, 12.576], [9.716, 5.807, 10.95], [1.938, 3.24, 7.078], [5.803, 2.348, 10.774], [10.325, 0.84, 17.775], [8.612, 4.98, 10.058], [1.843, 8.073, 8.552], [3.144, 2.26, 6.598], [7.162, 3.075, 16.073], [1.388, 6.0, 6.552], [3.228, 1.814, 10.604], [4.971, 0.527, 5.846], [10.05, 0.09, 13.746], [1.742, 9.541, 5.653], [9.03, 3.358, 10.021], [8.966, 5.626, 8.547], [7.177, 5.123, 10.81], [10.281, 6.101, 12.412], [0.643, 9.047, 8.011], [0.4, 2.81, 6.774], [10.198, 2.234, 10.208], [2.182, 4.626, 6.315], [3.214, 7.775, 12.235], [7.493, 3.811, 17.566], [7.006, 9.18, 5.6], [5.868, 2.868, 6.29], [1.496, 6.551, 8.084], [10.315, 5.756, 6.255], [1.828, 8.447, 11.746], [5.615, 8.334, 13.002], [8.16, 8.385, 6.434], [4.532, 1.551, 11.542], [4.889, 10.479, 11.574], [10.125, 0.452, 6.383], [8.85, 5.644, 6.924], [9.972, 1.104, 11.348], [0.329, 9.528, 6.473], [1.895, 8.259, 10.14], [4.987, 1.571, 8.349], [6.513, 8.726, 10.428], [0.637, 7.553, 12.478], [9.874, 1.693, 7.355], [1.112, 2.08, 13.216], [0.924, 6.511, 16.112], [2.157, 7.042, 5.575], [2.608, 3.803, 14.467], [4.296, 7.407, 13.396], [0.984, 3.051, 10.767], [5.055, 5.942, 13.294], [5.635, 9.435, 7.765], [4.702, 1.822, 6.757], [6.578, 3.609, 8.651], [3.113, 8.473, 7.628], [1.141, 3.634, 13.876], [7.216, 10.115, 12.921], [1.97, 3.516, 8.663], [2.49, 3.253, 10.192], [10.328, 1.296, 8.839], [8.047, 4.34, 6.46], [6.267, 1.926, 9.267], [7.188, 3.207, 7.182], [5.518, 9.542, 6.152], [3.474, 1.963, 21.737], [10.473, 0.492, 23.13], [10.135, 5.119, 16.42], [6.969, 1.962, 21.742], [5.218, 4.45, 23.507], [5.224, 6.891, 23.558], [5.18, 8.506, 19.833], [5.225, 9.699, 23.503], [8.802, 0.661, 19.775], [3.614, 7.864, 14.783], [8.746, 8.589, 19.857], [3.44, 9.759, 19.384], [0.08, 3.487, 17.817], [0.217, 4.641, 19.504], [10.47, 4.49, 21.55], [10.468, 7.214, 21.745], [10.478, 9.741, 21.546], [1.625, 1.507, 15.954], [1.726, 9.696, 23.501], [3.132, 9.444, 15.966], [3.471, 4.491, 21.551], [3.491, 4.393, 19.378], [10.471, 1.965, 21.744], [6.816, 4.671, 19.331], [6.259, 7.659, 15.704], [3.471, 7.211, 21.747], [8.719, 4.45, 23.506], [6.994, 9.068, 17.833], [6.976, 7.21, 21.739], [10.249, 0.559, 15.667], [8.636, 7.79, 17.881], [7.282, 6.489, 18.716], [1.725, 1.638, 23.553], [3.474, 0.492, 23.128], [1.793, 1.854, 17.947], [8.717, 6.894, 23.565], [9.135, 6.525, 13.502], [10.467, 3.763, 15.002], [5.004, 0.524, 19.63], [3.477, 9.736, 21.546], [6.972, 5.744, 23.134], [8.72, 3.08, 22.032], [5.296, 3.347, 19.878], [1.95, 5.679, 19.099], [9.885, 6.032, 18.377], [8.766, 6.603, 16.075], [6.97, 0.494, 23.133], [8.721, 8.33, 22.03], [1.732, 0.541, 19.501], [1.719, 4.446, 23.506], [8.725, 9.703, 23.498], [4.965, 5.52, 18.628], [8.742, 2.092, 18.321], [1.721, 8.327, 22.029], [1.703, 8.528, 19.912], [8.426, 1.95, 16.111], [1.711, 3.218, 19.891], [5.219, 1.643, 23.56], [5.22, 3.082, 22.032], [5.224, 8.328, 22.031], [1.715, 6.889, 23.559], [6.972, 9.74, 21.549], [10.467, 5.742, 23.135], [6.864, 10.2, 19.506], [3.369, 8.331, 17.688], [1.722, 3.08, 22.03], [3.468, 5.742, 23.137], [10.478, 8.622, 17.899], [8.719, 1.643, 23.559], [6.972, 4.488, 21.551], [10.484, 9.903, 19.46], [5.648, 2.487, 16.127], [3.837, 2.201, 14.958], [7.036, 0.468, 9.313], [7.307, 4.212, 14.957], [5.034, 1.846, 18.114], [1.542, 10.017, 12.154], [1.182, 9.48, 15.532], [8.718, 3.578, 19.836], [8.882, 9.425, 15.784], [1.496, 7.348, 18.154], [7.173, 6.207, 14.463], [6.932, 1.329, 18.268], [4.57, 2.405, 12.909], [5.45, 7.465, 17.89], [6.672, 9.641, 14.993], [5.327, 4.476, 11.689], [3.402, 3.088, 17.851], [3.378, 0.421, 17.568], [10.271, 7.965, 14.915], [4.598, 0.006, 15.106]]}, "structure_after_r2SCAN": {"cell_angstrom": [10.5, 10.5, 29.0], "elements": "Si O O O O Si Si O O O Si O Si O O Si Si O Si Si O O O O O O O Si O O Si O O O O O O O Si O Si Si O O Si O Si O O O O Si O O O O Si O O O Si O O Si O O Si O O Si Si Si O Hf Hf O O O O O O O O Hf O Hf O O O O O Hf O Hf O Hf O O O O O Hf Hf O O Hf Hf O O O O O Hf Hf O O O O Hf Hf O O O O Hf Hf O O O O Hf Hf O O Hf Hf O Hf Hf O O O Hf O Yb O O Mg O O O O Mg Yb O O Yb Yb Yb O O Yb O", "tags": "0000010110110111001010101011001011000011011001010110110111100001101001002212221211111122212121211221211122121112221111221221121112222221122122111111111111111111111", "positions_angstrom": [[2.89, 8.423, 6.011], [7.888, 6.806, 6.359], [8.286, 2.009, 7.337], [9.665, 8.575, 5.863], [4.387, 8.602, 5.435], [6.085, 9.398, 11.848], [6.776, 9.222, 8.892], [3.508, 4.351, 10.69], [0.974, 4.724, 12.856], [8.072, 8.752, 8.028], [0.657, 0.643, 12.471], [9.886, 5.62, 10.882], [1.938, 3.24, 7.078], [5.787, 2.265, 10.753], [10.372, 0.236, 17.576], [8.672, 4.919, 10.036], [1.843, 8.073, 8.552], [3.144, 2.26, 6.598], [7.203, 2.539, 15.878], [1.388, 6.0, 6.552], [3.193, 1.776, 10.55], [4.971, 0.527, 5.846], [10.128, 0.253, 13.613], [1.742, 9.541, 5.653], [9.014, 3.284, 9.989], [8.966, 5.626, 8.547], [7.272, 5.076, 10.843], [10.447, 5.866, 12.349], [0.643, 9.047, 8.011], [0.4, 2.81, 6.774], [10.228, 2.214, 10.195], [2.182, 4.626, 6.315], [3.281, 7.564, 12.151], [7.58, 3.228, 17.377], [7.006, 9.18, 5.6], [5.868, 2.868, 6.29], [1.496, 6.551, 8.084], [10.315, 5.756, 6.255], [1.889, 8.276, 11.742], [5.602, 8.232, 12.939], [8.16, 8.385, 6.434], [4.486, 1.464, 11.493], [4.814, 10.381, 11.488], [10.125, 0.452, 6.383], [8.85, 5.644, 6.924], [10.144, 1.023, 11.273], [0.329, 9.528, 6.473], [1.916, 8.201, 10.132], [4.987, 1.571, 8.349], [6.478, 8.661, 10.387], [0.714, 7.347, 12.449], [9.874, 1.693, 7.355], [1.544, 1.925, 13.009], [0.862, 5.754, 16.097], [2.157, 7.042, 5.575], [2.655, 3.573, 14.621], [4.356, 7.195, 13.323], [0.968, 3.097, 10.743], [5.15, 5.758, 13.165], [5.635, 9.435, 7.765], [4.702, 1.822, 6.757], [6.578, 3.609, 8.651], [3.113, 8.473, 7.628], [1.305, 3.401, 13.797], [7.138, 10.069, 12.837], [1.97, 3.516, 8.663], [2.479, 3.237, 10.181], [10.328, 1.296, 8.839], [8.047, 4.34, 6.46], [6.285, 1.891, 9.247], [7.188, 3.207, 7.182], [5.518, 9.542, 6.152], [3.471, 1.251, 21.462], [10.47, -0.22, 22.855], [9.999, 4.415, 16.266], [6.966, 1.25, 21.466], [5.216, 3.738, 23.232], [5.221, 6.179, 23.283], [5.154, 7.83, 19.556], [5.222, 8.987, 23.228], [8.797, -0.078, 19.496], [3.61, 7.546, 14.701], [8.809, 7.855, 19.668], [3.455, 9.097, 19.167], [0.07, 2.833, 17.576], [0.224, 3.955, 19.265], [10.467, 3.778, 21.275], [10.465, 6.502, 21.47], [10.476, 9.03, 21.271], [1.833, 0.795, 15.764], [1.723, 8.985, 23.226], [3.048, 9.171, 15.788], [3.468, 3.779, 21.276], [3.483, 3.769, 19.095], [10.468, 1.253, 21.469], [6.79, 3.997, 19.111], [6.24, 7.164, 15.461], [3.469, 6.5, 21.472], [8.716, 3.738, 23.23], [7.036, 8.383, 17.643], [6.973, 6.498, 21.464], [10.201, -0.068, 15.486], [8.587, 7.017, 17.842], [7.147, 5.832, 18.572], [1.723, 0.926, 23.278], [3.471, -0.22, 22.853], [1.812, 1.214, 17.768], [8.715, 6.182, 23.29], [9.242, 6.139, 13.423], [10.474, 3.285, 14.737], [5.029, -0.132, 19.464], [3.475, 9.024, 21.271], [6.969, 5.032, 22.859], [8.717, 2.368, 21.757], [5.272, 2.687, 19.601], [1.906, 5.014, 18.855], [9.724, 5.298, 18.27], [8.71, 6.018, 15.978], [6.968, -0.218, 22.858], [8.718, 7.618, 21.754], [1.716, -0.155, 19.28], [1.716, 3.734, 23.231], [8.723, 8.991, 23.223], [4.93, 4.874, 18.344], [8.732, 1.42, 18.106], [1.718, 7.616, 21.754], [1.68, 7.84, 19.633], [8.423, 1.378, 15.928], [1.728, 2.528, 19.622], [5.216, 0.931, 23.285], [5.218, 2.37, 21.757], [5.222, 7.616, 21.756], [1.712, 6.177, 23.284], [6.969, 9.028, 21.274], [10.464, 5.03, 22.86], [6.842, 9.543, 19.267], [3.334, 7.821, 17.42], [1.719, 2.368, 21.755], [3.466, 5.03, 22.862], [10.404, 7.938, 17.573], [8.717, 0.931, 23.284], [6.97, 3.776, 21.276], [10.498, 9.212, 19.189], [5.686, 2.0, 15.976], [3.811, 1.868, 14.88], [7.049, 0.436, 9.309], [7.404, 3.722, 14.809], [5.032, 1.221, 17.942], [1.643, 9.838, 12.171], [1.105, 8.928, 15.271], [8.71, 2.843, 19.621], [8.861, 8.944, 15.326], [1.551, 6.703, 17.863], [7.25, 5.746, 14.302], [6.92, 0.679, 18.038], [4.554, 2.296, 12.866], [5.386, 6.846, 17.561], [6.636, 9.226, 14.797], [5.376, 4.368, 11.538], [3.394, 2.481, 17.573], [3.449, -0.132, 17.489], [10.3, 7.313, 14.995], [4.55, -0.355, 14.96]]}, "run_times": ["melt and quench of 2 cells with the learned potential PET-MAD, 64 runs (163 atoms): 2,110 to 5,695 s each on 4 vCPUs (AMD EPYC, Intel Xeon).", "r²SCAN relaxation in VASP, 128 runs (163 atoms): 940 to 15,876 s each on 16 vCPUs (AMD EPYC, Intel Xeon).", "HSE06 single point in VASP, 4 runs (163 atoms): 1,570 to 2,206 s each on 16 vCPUs (AMD EPYC)."]}